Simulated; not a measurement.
{"formula": "MgPd4Ag4", "space_group": "I4/mmm", "property": "optical response and colour of a metal", "method": {"name": "r²SCAN", "program": "dft", "known_error": "In our tests on 21 metals, its reflectance near 633 nm missed the measured one by 4 percentage points in the median, but by 19 to 28 in copper, TiN and AuAl₂, and in an earlier test by 38 in VN."}, "notes": ["The spectrum is that of independent particles, without local fields or spin–orbit coupling. The free electrons' damping isn't calculated, but taken as 0.1 eV. The transitions between bands are smeared by 0.1 eV, and their lifetimes, which would smooth peaks and dips, are left out.", "A reflectance is a flat surface's at normal incidence, and the colour is that of its mirror reflection in daylight. They and ε are means over polarisations. The film is free-standing and has that mean ε, and the sunlight is AM1.5G. The sphere is far smaller than the wavelength, and a value for a range is a mean over photon energy.", "r²SCAN puts the filled d bands of Ag too high, so any transitions from them begin too low, in a true metal by some tenths of an eV.", "The lowest plasmon is taken as the first energy at which ε₁ rises through zero with an ε₂ under 2, or under 5 if that zero is sharp."], "values": {"unscreened_plasma_energy_of_free_electrons_eV": 6.37, "least_unscreened_plasma_energy_over_polarisations_eV": 6.29, "polarisation_of_plasmon_and_onset": "none, as they are those of the mean ε", "lowest_plasmon_eV": null, "interband_onset_eV": null, "reflectance_percent": {"450 nm": 50, "550 nm": 56, "633 nm": 58, "650 nm": 59}, "permittivity_at_633_nm": {"ε1": -6.1, "ε2": 13}, "interband_ε2": {"0.5 eV": 35, "0.75 eV": 14, "1 eV": 15, "1.25 eV": 15, "1.5 eV": 16, "2 eV": 13, "3 eV": 9.5, "5 eV": 4.1}, "plasmonic_quality_−ε1/ε2_at_633_nm": 0.46, "colour_CIELAB": {"L*": 79, "a*": 0, "b*": 6, "C*": 6}, "sunlight_absorbed_by_an_opaque_piece_percent": 34, "daylight_through_a_10_nm_film_percent": 33, "width_of_hyperbolic_range_eV": 0.0, "absorption_of_a_small_sphere_in_water_um2_per_um3": {"400 to 700 nm": 23, "700 to 1350 nm": 6.1}, "mean_interband_ε2_from_800_to_2500_nm": 17}, "structure": {"cell": {"a": 8.403, "c": 4.086}, "sites": [["Mg", "2a", 0, 0, 0], ["Pd", "8i", 0.3332, 0, 0], ["Ag", "8h", 0.3323, 0.3323, 0]], "relaxed_in": "r²SCAN", "starting_structure": "a calculated one from the Alexandria database"}, "ground_state": {"method": "r²SCAN", "program": "dft", "energy_above_hull_meV_per_atom": 55, "magnetic_order": "none"}, "notes_on_the_results": {"notes": ["The free electrons' plasma energy is 6.37 eV (6.4 across c and 6.3 along c). The mean ε₁ first rises through zero at 6.68 eV, but with an ε₂ of 2.6 that is too damped to count as a plasmon. With such a loss a zero counts only if its width is under a fifth of its energy, and this one's width is 6.42 eV. The mean ε has no plasmon up to 24 eV.", "The mean ε₂ of the transitions between bands is already over 1 at 0.3 eV, the lowest energy that is looked at, so no onset is given.", "The absorption of a small sphere of it in water has no strong, clear peak between 0.5 and 5 eV, but rises to 107 μm² per μm³ by 5 eV. The sphere's plasmon needs ε₁ near −3.5 and a small ε₂.", "From 6.58 eV to 6.80 eV, ε₁ is negative for one polarisation and positive for another. But to count as hyperbolic it has to be larger in size than ε₂ in both, and no such range is 0.05 eV wide. Within that stretch it comes nearest at 6.64 eV, where ε is −0.09 + 2.7i across c and 0.09 + 2.6i along c."]}, "run_times": {"this_property": ["r²SCAN single point with independent-particle optics (9 atoms, 375 k-points, 145 bands, k·p interpolation between the k-points): 97 s on 4 vCPUs (AMD EPYC)."]}}